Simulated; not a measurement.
{"formula": "Mg2SnI6", "space_group": "C2/m", "property": "orbital make-up of the electronic states", "method": {"name": "r²SCAN+rVV10, with Löwdin's projections of the states", "program": "our DFT code", "known_error": "In our tests on 61 crystals, our DFT code and VASP agreed within 0.05 eV on a centre and 1 point on a share nine times in ten, but another choice of orbitals often changes a share by 10 to 60% of itself, and typically moves a centre by 0.1 eV, or by 0.3 for an early metal's d and 0.7 for a metal's p."}, "notes": ["Our DFT code projects the states on free atoms' orbitals, made orthogonal by Löwdin's method, and our own script averages over energy, so counts and shares are approximate.", "A shell's centre is the mean energy of the middle 80% of its filled states, over all its element's atoms, and its marks are the means around their 10% and 90% points. Its count includes its share of the bonds, so a formally empty shell has one too.", "Energies are from the valence-band top, and states are counted down to −17 eV. A shell may have gaps between its marks, so its centre is a mean and needn't be a level. Weight in a distant band can pull a mark far out, and the centre too.", "The shares of the highest filled and the lowest empty state are means over any states that are degenerate with them. Those within 0.3 eV can differ, since a flatter band nearby can outweigh that state.", "The rest of the states lies in shells that aren't named, such as most elements' outer s, or in no orbital, as between the atoms. Most metals' empty p shells aren't projected on, so their neighbours' counts and shares take in part of that weight.", "These states are calculated without spin–orbit coupling, which would split I 5p and Sn 5p.", "The remaining notes are on the crystal's structure and ground state.", "The gap of a halide in r²SCAN+rVV10 is typically 25 to 35% too narrow, by our tests.", "With spin–orbit coupling a gap in r²SCAN+rVV10 is usually too narrow, so it needn't be nearer the real one than the gap without."], "structure": {"cell": {"a": 15.878, "b": 4.24, "c": 10.16, "beta": 104.43}, "sites": [["Mg", "4i", 0.3304, 0, 0.6613], ["Sn", "2a", 0, 0, 0], ["I", "4i", 0.0379, 0, 0.3202], ["I", "4i", 0.3018, 0, 0.3657], ["I", "4i", 0.3489, 0, 0.9558]], "relaxed_in": "r²SCAN+rVV10", "starting_structure": "a calculated one from the Alexandria database"}, "values": {"filled_shells": {"Sn 5s": {"electrons_per_atom": 2.0, "centre_eV": -5.44, "lower_mark_eV": -7.9, "upper_mark_eV": -0.3}, "Sn 5p": {"electrons_per_atom": 1.7, "centre_eV": null, "lower_mark_eV": null, "upper_mark_eV": -2.0}, "I 5p": {"electrons_per_atom": 5.5, "centre_eV": -2.38, "lower_mark_eV": -4.0, "upper_mark_eV": -1.2}}, "shares_within_0.3_eV_of_the_valence_band_top_percent": {"I 5p": 74, "Sn 5s": 24, "Sn 5p": 1, "the rest": 2}, "shares_within_0.3_eV_of_the_conduction_band_bottom_percent": {"Sn 5p": 61, "I 5p": 24, "the rest": 16}, "shares_of_the_highest_filled_state_percent": {"I 5p": 74, "Sn 5s": 23, "the rest": 3}, "shares_of_the_lowest_empty_state_percent": {"Sn 5p": 64, "I 5p": 23, "the rest": 13}}, "ground_state": {"method": "r²SCAN+rVV10", "program": "our DFT code", "energy_above_hull_meV_per_atom": 12, "magnetic_order": "none"}, "notes_on_the_results": {"notes": ["Part of Sn 5p lies far down, among the s bands, which pull its lower mark down to −12.2 eV, and can pull its centre too, which comes out at −4.03 eV, so neither is given as a value."]}, "run_times": {"this_property": ["Our DFT code, r²SCAN+rVV10 single point with density of states (9 atoms, 108 k-points, 1,176-point k-mesh for the density of states): 75 s on 16 vCPUs (Intel Xeon)."]}}